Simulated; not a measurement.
{"fragment": "CH3CHCHC", "formula": "C4H5", "face": "hexagonal MoSi₂(10-11)", "about": "Part of a network of reactions for the thermal atomic layer deposition of MoSi2 on itself. The slab was cut from the crystal at rev-vdW-DF2's lattice (a = 4.612, c = 6.600 Å), and is 6.8 Å thick, with its lowest 45% of atoms held and Si outermost. In rev-vdW-DF2 it had the lowest surface energy, by only 0.7%, of 24 endings of 6 low-index faces that aren't polar, each in its smallest cell, at chemical potentials midway between those of the film's equilibria with its two neighbouring solids. In rev-vdW-DF2's tests of this slab with Cl, CO and an adatom, a finer k-mesh than the energies' moved an energy of adsorption by up to 0.02 eV (1.5%), a wider cell (where the site was the same) by 0.02 eV (1.3%), and more held layers by 0.03 eV (2.0%), where the percentages are of those energies' mean size. The solid MoSi2 of a cycle's reactions is the usual form, against which this one's static energy is +0.028 eV an atom in rev-vdW-DF2. The film is taken to be this form of the crystal, though it may grow in another, or be amorphous.", "method": "Plane-wave PAW DFT. rev-vdW-DF2 made the structures and vibrations, from starts that learned potentials proposed, and r²SCAN+rVV10, optB88-vdW and RPBE are single points on those structures. optB88-vdW is close kin to rev-vdW-DF2, so their agreement shows little, and RPBE has no dispersion, so it binds large fragments too weakly. A star marks what is adsorbed. Each fragment is alone in its cell on a clean face, where a film that grows is crowded and rough. Energies are electronic, with no zero-point energy unless they say so. The slab is Mo18Si42, with its lowest 27 atoms held, in a cell of 1.07 nm² by 22.5 Å, with a dipole correction. Its k-mesh is 2×2 shifted for structures and 3×3 for energies, which are extrapolated from a Gaussian smearing of 0.2 eV. Each energy had a search for lower electronic states. rev-vdW-DF2's also tested for a magnet, and the other methods have spin only where it found one. Free molecules and solids were relaxed in rev-vdW-DF2 too, in cells and meshes of their own, and each method has one cutoff for them and the slab. Atoms count as bonded within 1.22 times the sum of their covalent radii plus 0.1 Å, and hollows of different stacking aren't told apart. Wavenumbers are with the slab held still, so by the reduced mass the stretch of a bond to one of its atoms is too low, by up to about half where that atom is much the lighter.", "search": "The learned potential PET-MAD relaxed 112 starts, which were made by docking it at random sites. It then tried 64 changes to the lowest. Another learned potential relaxed 144 more starts. DFT relaxed 4 of the proposed structures.", "known_errors": ["Against 9 binding energies of H, O and small molecules on Ru, Rh and Ir, derived from measurements, the mean absolute error was 0.33 eV (29% of the mean size) in rev-vdW-DF2, 0.49 (43%) in r²SCAN+rVV10, 0.33 (29%) in optB88-vdW and 0.29 (25%) in RPBE. In rev-vdW-DF2, all of them were too strong. RPBE's error is mostly that of NH₃ and two alkanes, which it binds too weakly or not at all. In rev-vdW-DF2, 7 differences between them of over 0.2 eV (0.61 on average) were 25% off, and 100% had the right sign. So rev-vdW-DF2 missed our pass mark (0.2 eV and 25%, with differences under 50% off and 85% right in sign). Trends between faces are barely tested. No measured case had a halogen, a precursor or a large ligand, or was on Mo or a compound.", "A random 75 early fragments were searched again, about three times as hard and from another seed. In rev-vdW-DF2 that found a state over 0.1 eV lower (3% of a mean formation energy) in 6 of them, by at most 0.8 eV. The larger ones among them had had about 50 to 65 starts on PET-MAD, where later ones have 112."], "first_starts_that_became_something_else_on_PET-MAD": {"CH3CHCCH*": 2, "cyclo[CCH(CH3)CH]*": 2}, "formation_energy_eV": {"reaction": "4 CH4(g) → CH3CHCHC* + 5.5 H2(g)", "rev-vdW-DF2": 3.61, "r²SCAN+rVV10": 3.94, "optB88-vdW": 3.66, "RPBE": 4.93, "range": "1.32 eV, 33% of their mean size (0.33 eV without RPBE)", "signs": "agree"}, "in_rev-vdW-DF2": {"bonded": "C to 1 Mo and 3 Si; C to 1 Si", "bonds_to_the_slab_Å": {"C1–Si(s)": [1.89, 1.99, 2.41], "C1–Mo(s)": [2.42], "C4–Si(s)": [1.95]}, "own_bonds_Å": {"C1–C2": 1.4, "C2–H3": 1.1, "C2–C4": 1.48, "C4–H5": 1.1, "C4–C6": 1.52, "C6–H7": 1.1, "C6–H8": 1.1, "C6–H9": 1.1}, "bader_charge_e": -1.97, "bader_charges_e": {"C1": -1.47, "C2": -0.08, "H3": 0.05, "C4": -0.56, "H5": 0.03, "C6": 0.04, "H7": 0.0, "H8": 0.0, "H9": 0.01}, "work_function_eV": {"clean": 5.07, "with_it": 4.46}, "d_band_centre_of_the_bonded_atoms_when_clean_eV": -0.28, "largest_move_of_a_slab_atom_Å": 0.39, "poses_and_their_eV_above_it_on_the_structures_mesh": [["C to 1 Mo and 3 Si; C to 1 Si", 0.0], ["C to 1 Mo and 2 Si; C to 1 Si (×2)", 0.02], ["C to 1 Mo and 2 Si; C to 1 Si (×2)", 0.06]], "structure_Å": "C1 0.00 0.00 0.13; C2 0.50 0.88 1.10; H3 -0.17 1.65 1.50; C4 1.88 0.87 1.61; H5 2.27 -0.15 1.72; C6 2.15 1.73 2.84; H7 1.63 1.32 3.72; H8 1.79 2.76 2.69; H9 3.22 1.78 3.07; Mo(s) 0.44 1.51 -1.70; Si(s) 1.29 -0.91 -1.07; Si(s) -1.74 0.13 -0.61; Si(s) -0.73 -2.30 0.02; Si(s) 2.53 1.63 -0.06"}, "run_times": ["a search for a fragment's poses with the learned potential PET-MAD (69 atoms): 416 s on 16 vCPUs (AMD EPYC).", "relaxations with a learned potential, and not DFT (69 atoms): 18 s on one shared H100.", "rev-vdW-DF2 relaxation of a slab, 5 runs (60 to 69 atoms): 35 to 268 s each on 16 vCPUs (AMD EPYC, Intel Xeon).", "rev-vdW-DF2 single point on a slab, with a search for lower electronic states, 4 runs (60 to 69 atoms): 17 to 202 s each on 16 vCPUs (AMD EPYC).", "r²SCAN+rVV10 single point on a slab, with a search for lower electronic states, 2 runs (60 to 69 atoms): 61 to 67 s each on 16 vCPUs (AMD EPYC).", "optB88-vdW single point on a slab, with a search for lower electronic states, 2 runs (60 to 69 atoms): 29 to 101 s each on 16 vCPUs (AMD EPYC, Intel Xeon).", "RPBE single point on a slab, with a search for lower electronic states, 2 runs (60 to 69 atoms): 16 to 34 s each on 16 vCPUs (AMD EPYC, Intel Xeon).", "rev-vdW-DF2 force constants of an adsorbate by finite differences in the DFT code, 2 runs (69 atoms): 369 to 725 s each on 16 vCPUs (Intel Xeon)."]}